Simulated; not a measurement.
{"formula": "BaNi6B4", "space_group": "P-3m1", "property": "vacancy", "of": {"defect": "Ba vacancy", "charge": 0}, "method": {"name": "r²SCAN supercell, relaxed in a fixed cell", "program": "dft", "known_error": "In 25 pure metals the vacancy's energy was 0.3 eV from the measured one on average and up to 1.1 eV off; no alloy or metallic compound was checked, and of magnetic compounds only two oxides, whose O vacancies were 0.3 and 0.9 eV too high."}, "notes": ["It is in a supercell of 66 atoms that repeats every 9.5 Å.", "In the compound the chemical potential of Ba is at most its element's, and wherever it is lower, the vacancy costs less by as much."], "caution": "Some of these results are doubtful; see the notes after them.", "values": {"formation_energy_with_its_atom_put_in_its_element_eV": 3.29, "the_same_with_no_atom_moved_eV": 4.27, "element_as": "bcc Ba (space group Im-3m)", "change_of_net_moment_muB": 0.0}, "structure": {"cell": {"a": 5.73, "c": 4.761}, "sites": [["Ba", "1a", 0, 0, 0], ["Ni", "6i", 0.4767, 0.5233, 0.2536], ["B", "2d", "1/3", "2/3", 0.5708], ["B", "2d", "1/3", "2/3", 0.932]], "relaxed_in": "r²SCAN", "starting_structure": "a guess, made by putting other elements into another crystal's structure, and relaxing or resizing it with learned potentials"}, "ground_state": {"method": "r²SCAN", "program": "dft", "energy_above_hull_meV_per_atom": 59, "magnetic_order": "none"}, "notes_on_the_results": {"notes": ["Another defect let the crystal relax to a form that is 40 meV per atom lower, so the crystal is unstable at 0 K, and these numbers are for the undistorted form.", "Relaxing moves the nearest atoms: 12 Ni by 0.24 Å inwards; 6 B by 0.05 Å outwards.", "A learned potential (PET-OMat) finds the crystal itself ready to distort, which may be its own error, so DFT started from the undistorted crystal. Other minima weren't looked for, and one may be lower."]}, "run_times": {"this_property": ["The learned potential PET-OMat, relaxations of a supercell with a vacancy (65 atoms, 1 defect position): 58 s on 16 vCPUs (Intel Xeon).", "r²SCAN relaxation in a fixed cell, 2 runs (3×3×3 k-mesh): 19 s (65 atoms, 6 steps) and 20 s (66 atoms, 5 steps) on 16 vCPUs (AMD EPYC).", "r²SCAN single point, 5 runs: from 17 s (11 atoms, 1,296 k-points) to 83 s (65 atoms, 6×6×6 k-mesh) on 16 vCPUs, summing to 2.9 min.", "r²SCAN single point (11 atoms, 162 k-points): 6 s on 4 vCPUs (AMD EPYC).", "Together these used 73 vCPU-minutes.", "Its runs, timed or not, include those on the perfect crystal, but not any shared ones behind its element's energy."]}}